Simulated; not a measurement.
{"formula": "Ho2Au2Sn", "space_group": "P4_2/mnm", "property": "plasma frequency and Fermi velocity", "method": {"name": "r²SCAN", "program": "Our DFT code and BoltzTraP2 26.3.1", "known_error": "In our tests on 28 metals, its plasma frequencies missed the measured ones by 13% in the median and were mostly too high, most of all in the magnets Fe and FeSn, at 1.7 and 2.6 times the measured."}, "notes": ["BoltzTraP2 interpolated the bands from 5814 irreducible k-points. The sums over the Fermi surface are at 300 K, without spin–orbit coupling. The plasma frequency is Drude's, unscreened. All electrons are taken to have one mean free path λ, which isn't calculated. Correlations that make electrons heavier are left out.", "The remaining notes are on the crystal's structure and ground state.", "Ho is calculated as trivalent, with its 4f electrons held in the core, so their moment and levels are left out. Its PAW file is pslibrary's, regenerated with an added f projector that was set by agreement with VASP.", "The ground state's values with spin–orbit coupling are our DFT code's without it, plus the changes that VASP finds in r²SCAN, since our DFT code can't add it with our PAW files that hold 4f electrons in the core."], "caution": "The crystal's structure or ground state is in some doubt; see the notes after the results.", "values": {"plasma_frequency_eV": 3.3, "rms_fermi_velocity_1e5_m_per_s": 5.43, "resistivity_times_mean_free_path_1e-16_ohm_m2": 27.1, "lowest_plasma_frequency_eV": 2.81, "highest_plasma_frequency_eV": 4.1, "resistivity_times_mean_free_path_along_best_axis_1e-16_ohm_m2": 16.5, "resistivity_times_mean_free_path_along_worst_axis_1e-16_ohm_m2": 39.8}, "structure": {"cell": {"a": 7.822, "c": 7.454}, "sites": [["Ho", "4f", 0.1591, 0.1591, 0], ["Ho", "4g", 0.3185, 0.6815, 0], ["Au", "8j", 0.3722, 0.3722, 0.2258], ["Sn", "4d", 0, 0.5, 0.25]], "relaxed_in": "r²SCAN", "starting_structure": "a calculated one from the Materials Project"}, "ground_state": {"method": "r²SCAN", "program": "our DFT code", "energy_above_hull_meV_per_atom": 39, "magnetic_order_without_4f_moments": "none"}, "notes_on_the_results": {"notes": ["The plasma frequency is 2.81 eV in the ab plane and 4.10 along c, with a root mean square of 3.30. On their own k-mesh, these sums have 0.32 states per eV and atom at the Fermi level.", "The resistivity times λ is 39.8 × 10⁻¹⁶ Ω m² in the ab plane and 16.5 along c, with a harmonic mean of 27.1.", "The remaining notes are on the crystal's structure and ground state.", "Learned potentials relaxed some other structures of this formula and put them higher, and DFT didn't calculate them, so one may still be lower."]}, "run_times": {"this_property": ["Our DFT code, r²SCAN single point with band energies, 21 runs (20 atoms, 96 k-points): from 15 s (bands at 30 k-points) to 2.3 min (bands at 831 k-points) on 16 vCPUs (AMD EPYC), summing to 28 min.", "BoltzTraP2, band interpolation and Boltzmann transport, 6 runs (20 atoms, 9 bands): from 3 s (30 irreducible k-points) to 36 s (2,184 irreducible k-points) on 4 vCPUs (AMD EPYC), summing to 59 s.", "BoltzTraP2, band interpolation and Boltzmann transport (20 atoms, 9 bands, 5,814 irreducible k-points): 2.7 min on 32 vCPUs (AMD EPYC).", "Together these used 9.0 vCPU-hours."]}}